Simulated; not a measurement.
{"formula": "Bi6HfO8(PO4)2", "space_group": "C2", "property": "point defect", "of": {"defect": "Nb on Hf's site"}, "method": {"name": "DD-RSH-CAM supercell at one k-point, with the atoms held where r²SCAN left them after a search in PBEsol, and corrected for its size", "program": "VASP 6.6.1, with our DFT code for the band gap and the permittivities, and pydefect 0.10.1 for the correction", "known_error": "Seventeen donors' levels were 0.19 eV from measured ones on average, but the six deeper than 0.1 eV were 0.4 off and the worst 1.7."}, "notes": ["Charges from +1 to −3 were calculated, in a supercell of 75 atoms whose images lie 11.3 Å apart. There, at one mean-value k-point, away from Γ, VASP relaxed 16 defect structures with PBEsol, and then, with r²SCAN, the best at each charge that the defect held. A relaxation stops, often at its first step in the second functional, once it is predicted to gain under 4 meV more in the first or 8 meV in the second, and that gain is counted. One that runs out of steps may have up to 50 meV left. The size correction (after Kumagai and Oba) uses a static permittivity of 19 to 47 by axis.", "VASP then ran DD-RSH-CAM on five of the defect's structures and on the perfect cell, with the atoms held. Those are the states that were stable in r²SCAN or might become so, with any other spin that lay lowest in PBEsol but that neither of the two could hold, and the hybrid hasn't tested any other charge. The valence-band top is the perfect cell's highest level, moved by r²SCAN's step from its k-point to the true top, and the gap of 5.0 eV is DD-RSH-CAM's by our DFT code. These values leave out spin–orbit coupling, which narrows the ground state's gap by 0.35 eV. DD-RSH-CAM's share of exact exchange falls from 100% at short range to 22% at long range, which is the inverse of the crystal's electronic permittivity, and is half way between at 0.4 Å. Where a band edge is made of d levels whose shell isn't full, DD-RSH-CAM's gap can be far too wide: by 1 to 3 eV in the monoxides from MnO to NiO (Liu et al., 2020, J. Phys.: Condens. Matter 32, 015502). In our tests it is 0.7 eV too wide in TiO₂, whose shell is empty, and in LiCoO₂, whose cobalt has no moment, it is 6.5 eV where HSE06 gives 4.2.", "Where Nb has a partly filled d or f shell, its levels are less sure, since its structures and spins come from semilocal functionals, and a hybrid too can misplace such a shell.", "Each charge's spin was chosen at a k-point that splits degenerate levels, and in PBEsol unless another came close there, so a higher one may be the true one. Only the nearest neighbours are listed, so longer bonds may be left out.", "The remaining notes are on the crystal's structure and ground state.", "With spin–orbit coupling a gap in r²SCAN is usually too narrow, so it needn't be nearer the real one than the gap without."], "caution": "Some of these results are doubtful; see the notes after them.", "structure": {"cell": {"a": 15.581, "b": 5.458, "c": 11.429, "beta": 132.78}, "sites": [["Bi", "4c", 0.0089, 0, 0.3503], ["Bi", "4c", 0.1654, 0.4974, 0.6786], ["Bi", "4c", 0.1799, 0.5556, 0.0174], ["Hf", "2a", 0, 0.9827, 0], ["P", "4c", 0.1326, 0.4794, 0.2774], ["O", "2b", 0, 0.2493, 0.5], ["O", "2b", 0, 0.7638, 0.5], ["O", "4c", 0.0507, 0.6972, 0.166], ["O", "4c", 0.0683, 0.2427, 0.172], ["O", "4c", 0.1383, 0.4644, 0.4144], ["O", "4c", 0.1465, 0.7367, 0.8189], ["O", "4c", 0.1474, 0.2304, 0.8142], ["O", "4c", 0.1529, 0.9294, 0.058], ["O", "4c", 0.2486, 0.5017, 0.318]], "relaxed_in": "r²SCAN", "starting_structure": "a guess, made by putting other elements into another crystal's structure, and relaxing or resizing it with learned potentials"}, "values": {"host_band_gap_eV": 4.97, "stable_charges": [1, 0, -3], "further_charges_may_be_stable": true, "transition_levels": [{"charges": "+1/0", "above_valence_band_eV": 3.63, "below_conduction_band_eV": 1.34}, {"charges": "0/-3", "above_valence_band_eV": 4.62, "below_conduction_band_eV": 0.36}]}, "ground_state": {"method": "r²SCAN", "program": "our DFT code", "energy_above_hull_meV_per_atom": 0, "magnetic_order": "none"}, "notes_on_the_results": {"notes": ["As the Fermi level rises through the gap, the defect's charge goes from +1 to 0, then −3. (+1/0) lies 3.63 eV above the valence-band top and 1.34 eV below the conduction-band bottom. (0/−3) lies 4.62 eV above the valence-band top and 0.36 eV below the conduction-band bottom. It takes more than one electron at once (negative U), and there the charge −1 lies 0.22 eV higher and −2 lies 0.06 eV higher.", "Counting from the valence-band top, the study from r²SCAN's energies, in HSE06's gap of 4.1 eV, has (+1/0) at 3.27 eV; (0/−3) at 3.99 eV. That puts (+1/0) 0.84 eV and (0/−3) 0.12 eV below HSE06's conduction-band bottom.", "At a charge of +1, it has 6 O at 1.92 to 2.12 Å, where Hf had 6 O at 2.01 to 2.15 Å. At a charge of 0, with one unpaired electron and 88% of the atoms' spin on one Nb, it has 6 O at 1.95 to 2.22 Å, where Hf had 6 O at 2.01 to 2.15 Å. At a charge of −3, it has 5 O at 1.95 to 2.19 Å, where Hf had 6 O at 2.01 to 2.15 Å (of which 1 O is now 2.86 Å away), and lies 0.4 Å off the site, and one Bi atom has moved 0.9 Å towards the defect's site.", "At a charge of −3, DD-RSH-CAM leaves a force of 0.9 eV/Å, net of any in the perfect cell, on an atom, so that state might gain up to some tenths of an eV by relaxing.", "The remaining notes are on the crystal's structure and ground state.", "Without spin–orbit coupling, a wide gap in r²SCAN of an oxide of Bi is typically within about 10% of the measured edge of absorption."]}, "run_times": {"this_property": ["Our DFT code, r²SCAN DFPT permittivity and Born charges with their ground state (25 atoms, 24 k-points, further k-points of its own for the field's response): 23 s on 16 vCPUs (AMD EPYC).", "Our DFT code, RPA@r²SCAN dielectric matrix at one q-point with its ground state (25 atoms, 3 k-points, 1,488 empty bands, 150 eV screening cutoff): 75 s on 16 vCPUs (AMD EPYC).", "Our DFT code, DD-RSH-CAM single point (25 atoms, 24 k-points): 2.0 min on 16 vCPUs (AMD EPYC).", "Our DFT code, DD-RSH-CAM's screened stand-in single point with band energies (25 atoms, 24 k-points, bands at 1 k-point): 3.0 min on 16 vCPUs (AMD EPYC).", "Our DFT code, r²SCAN single point (25 atoms, 24 k-points): 18 s on 4 vCPUs (AMD EPYC).", "Our DFT code, HSE06 single point with band energies (25 atoms, 24 k-points, bands at 1 k-point): 2.7 min on 16 vCPUs (AMD EPYC).", "Our DFT code, r²SCAN single point with band energies (25 atoms, 72 k-points, bands at 4 k-points): 15 s on 16 vCPUs (AMD EPYC).", "Our DFT code, r²SCAN DFPT Γ-point phonons, permittivity and Born charges with their ground state (25 atoms, 24 k-points, further k-points of its own for the field's response): 1.8 min on 16 vCPUs (AMD EPYC).", "Our DFT code, r²SCAN DFPT Γ-point phonons with their ground state (25 atoms, 120 k-points): 4.3 min on 16 vCPUs (AMD EPYC).", "pydefect, finite-size charge corrections, 21 runs: 2 to 3 s each on 4 vCPUs, summing to 49 s.", "Its runs, timed or not, include those on the perfect crystal, and the semilocal search for the defect's structures."]}}